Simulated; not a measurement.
{"formula": "Ta4Sb", "space_group": "I4/m", "property": "electric field gradients and quadrupole couplings", "method": {"name": "r²SCAN", "program": "dft", "known_error": "In our tests on 74 crystals, 83 quadrupole couplings of various elements lay typically 10% from the measured ones, and within 25% four times in five, though small ones can be far off."}, "notes": ["The gradients are for atoms at rest. Vzz is the tensor's principal value of largest size. A coupling is the size of eQVzz/h, for the isotope's tabulated quadrupole moment Q (Stone, IAEA, INDC(NDS)-0833, 2021).", "Spin–orbit coupling is left out, which can move the gradients at and beside Ta and Sb. In our tests it moved some heavy elements' by next to nothing, and Bi's in Bi₂Se₃ by over half."], "caution": "Some of these results are doubtful; see the notes after them.", "values": {"sites": {"Ta": {"Vzz_1e21_V_per_m2": -20.7, "asymmetry": 0.91, "isotope": "181Ta", "quadrupole_coupling_size_MHz": 1587, "highest_NQR_line_MHz": 310}, "Sb": {"Vzz_1e21_V_per_m2": -5.25, "asymmetry": 0.0, "Vzz_axis": "along c", "isotope": "121Sb", "quadrupole_coupling_size_MHz": 68.9, "highest_NQR_line_MHz": 20.7}}}, "structure": {"cell": {"a": 7.298, "c": 3.488}, "sites": [["Ta", "8h", 0.1915, 0.3968, 0], ["Sb", "2a", 0, 0, 0]], "relaxed_in": "r²SCAN", "starting_structure": "a calculated one from the Alexandria database"}, "ground_state": {"method": "r²SCAN", "program": "dft", "energy_above_hull_meV_per_atom": 108, "magnetic_order": "none"}, "notes_on_the_results": {"notes": ["By Löwdin's projections, Sb's p orbital along the axis of Vzz holds 1.17 electrons, and the two across it 1.18 each on average. These counts move charge from anions to cations, so they compare only between sites with like neighbours, and to about 0.03 electron. In our tests an imbalance of under 0.2 electron followed the gradient poorly.", "At Ta, a coarser mesh of k-points may change the gradient by up to a quarter, or by 0.04 × 10²¹ V/m² where it is small.", "Where the asymmetry is near 1, Vzz's sign and axis say little."]}, "run_times": {"this_property": ["r²SCAN single point with electric field gradients (5 atoms, 3,993 k-points): 11 s on 16 vCPUs (Intel Xeon).", "r²SCAN single point with electric field gradients (5 atoms, 2,187 k-points): 32 s on 4 vCPUs (Intel Xeon).", "r²SCAN single point (5 atoms, 1,029 k-points): 29 s on 4 vCPUs (Intel Xeon).", "Together these used 7.0 vCPU-minutes."]}}